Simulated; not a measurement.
{"formula": "Ba7AgGa5Se15", "space_group": "P31c", "property": "orbital make-up of the electronic states", "method": {"name": "r²SCAN+rVV10, with Löwdin's projections of the states", "program": "our DFT code", "known_error": "In our tests on 61 crystals, our DFT code and VASP agreed within 0.05 eV on a centre and 1 point on a share nine times in ten, but another choice of orbitals often changes a share by 10 to 60% of itself, and typically moves a centre by 0.1 eV, or by 0.3 for an early metal's d and 0.7 for a metal's p."}, "notes": ["Our DFT code projects the states on free atoms' orbitals, made orthogonal by Löwdin's method, and our own script averages over energy, so counts and shares are approximate.", "A shell's centre is the mean energy of the middle 80% of its filled states, over all its element's atoms, and its marks are the means around their 10% and 90% points. Its count includes its share of the bonds, so a formally empty shell has one too.", "Energies are from the valence-band top, and states are counted down to −12 eV, or −17 for Ba 5p, Ga 4s, Ga 4p and Se 4p. A shell may have gaps between its marks, so its centre is a mean and needn't be a level. Weight in a distant band can pull a mark far out, and the centre too.", "The shares of the highest filled and the lowest empty state are means over any states that are degenerate with them. Those within 0.3 eV can differ, since a flatter band nearby can outweigh that state.", "The rest of the states lies in shells that aren't named, such as most elements' outer s, or in no orbital, as between the atoms. At the lowest empty state it is so large that the named shells are a poor description. Most metals' empty p shells aren't projected on, so their neighbours' counts and shares take in part of that weight.", "The empty d shell of Ba is projected on for the shares, and not for the counts.", "The d shell of Ba is wide enough to take in part of the neighbours' states, so its weight in the filled states can be too high.", "These states are calculated without spin–orbit coupling, which would split Ba 5p and Se 4p.", "The remaining notes are on the crystal's structure and ground state.", "r²SCAN+rVV10 puts Cu's and Ag's filled d levels too high, so such a compound's gap is typically 0.6 to 1.1 eV too narrow, and can close."], "structure": {"cell": {"a": 10.023, "c": 18.683}, "sites": [["Ag", "2b", "1/3", "2/3", -0.0012], ["Ba", "2a", 0, 0, 0.0348], ["Ba", "6c", 0.0263, 0.4244, 0.6487], ["Ba", "6c", 0.08, 0.7269, 0.84], ["Ga", "2a", 0, 0, 0.227], ["Ga", "2b", "1/3", "2/3", 0.2785], ["Ga", "6c", 0.1094, 0.4637, 0.4501], ["Se", "2a", 0, 0, 0.3566], ["Se", "2b", "1/3", "2/3", 0.1541], ["Se", "2b", "1/3", "2/3", 0.7491], ["Se", "6c", 0.0159, 0.7875, 0.675], ["Se", "6c", 0.1049, 0.4388, 0.3211], ["Se", "6c", 0.1189, 0.6899, 0.4984], ["Se", "6c", 0.1209, 0.375, 0.9927]], "relaxed_in": "r²SCAN+rVV10", "starting_structure": "a calculated one from the Materials Project"}, "values": {"filled_shells": {"Ag 4d": {"electrons_per_atom": 9.9, "centre_eV": -3.06, "lower_mark_eV": -3.8, "upper_mark_eV": -1.2}, "Ba 5p": {"electrons_per_atom": 6.0, "centre_eV": -12.47, "lower_mark_eV": -13.0, "upper_mark_eV": -11.6}, "Ga 4s": {"electrons_per_atom": 1.0, "centre_eV": -7.22, "lower_mark_eV": -13.4, "upper_mark_eV": -4.4}, "Ga 4p": {"electrons_per_atom": 1.8, "centre_eV": null, "lower_mark_eV": null, "upper_mark_eV": -1.6}, "Se 4p": {"electrons_per_atom": 4.9, "centre_eV": -1.73, "lower_mark_eV": -4.4, "upper_mark_eV": -0.4}}, "shares_within_0.3_eV_of_the_valence_band_top_percent": {"Se 4p": 89, "Ba 5d": 6, "Ag 4d": 2, "Ga 4p": 1, "the rest": 3}, "shares_within_0.3_eV_of_the_conduction_band_bottom_percent": {"Ba 5d": 35, "Ga 4s": 26, "Se 4p": 20, "Ga 4p": 4, "the rest": 15}, "shares_of_the_highest_filled_state_percent": {"Se 4p": 91, "Ba 5d": 3, "Ag 4d": 3, "the rest": 2}, "shares_of_the_lowest_empty_state_percent": {"Ga 4s": 22, "Se 4p": 20, "Ba 5d": 5, "the rest": 53}}, "ground_state": {"method": "r²SCAN+rVV10", "program": "our DFT code", "energy_above_hull_meV_per_atom": 0, "magnetic_order": "none"}, "notes_on_the_results": {"notes": ["Part of Ga 4p lies far down, among the s bands, which pull its lower mark down to −12.9 eV, and can pull its centre too, which comes out at −5.67 eV, so neither is given as a value.", "The highest energy at which Ba 5p holds most of the states is −12.09 eV, with no empty range between that and the next filled states."]}, "run_times": {"this_property": ["Our DFT code, r²SCAN+rVV10 single point with density of states, 2 runs (56 atoms, 3×3×3 k-mesh, 147-point k-mesh for the density of states): 12 to 13 min each on 16 vCPUs (AMD EPYC).", "Of these, the runs added for the analysis of the shells (methods run: r²SCAN+rVV10) used 3.5 vCPU-hours.", "Of these, the runs added for the analysis of the band edges (methods run: r²SCAN+rVV10) used 3.3 vCPU-hours.", "A calculation may also rest on runs that weren't added for it."]}}